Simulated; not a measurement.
{"formula": "C3H11NO7P2Zn", "space_group": "P-1", "property": "spin–orbit splittings at the band edges", "method": {"name": "r²SCAN with spin–orbit coupling", "program": "dft", "known_error": "In our tests on 11 semiconductors with no atom heavier than tellurium, r²SCAN's split-off energies were typically 5% under the measured ones (in Carrier and Wei, arXiv:cond-mat/0403409), while its gaps are usually too narrow, and its spin splittings have had only one test against measurement (Sakano et al., arXiv:1205.3005)."}, "notes": ["The bands, and so the gap, were made self-consistent with spin–orbit coupling, with no atom moved.", "The crystal has an inversion, which with time reversal keeps every level twofold, so no band's spins are split.", "The remaining notes are on the crystal's structure and ground state.", "The gap in r²SCAN+rVV10 is typically 20 to 30% too narrow, by our tests."], "structure": {"cell": {"a": 7.507, "b": 7.834, "c": 8.453, "alpha": 89.98, "beta": 64.74, "gamma": 82.3}, "sites": [["N", "2i", 0.1002, 0.2541, 0.2802], ["H", "2i", -0.0011, 0.3447, 0.0952], ["H", "2i", 0.0132, 0.0544, 0.1741], ["H", "2i", 0.0765, 0.2957, 0.4065], ["H", "2i", 0.1125, -0.0109, 0.3265], ["H", "2i", 0.1328, 0.8929, 0.5965], ["H", "2i", 0.1762, 0.6129, 0.6835], ["H", "2i", 0.2552, 0.7265, -0.0101], ["H", "2i", 0.3005, 0.627, 0.3381], ["H", "2i", 0.3364, 0.1416, 0.0468], ["H", "2i", 0.361, 0.3505, 0.1063], ["H", "2i", 0.4566, 0.4735, 0.3471], ["Zn", "2i", 0.4182, 0.2301, 0.6373], ["C", "2i", 0.0205, 0.6125, 0.7751], ["C", "2i", 0.0169, 0.0882, 0.2974], ["C", "2i", 0.3172, 0.2269, 0.1569], ["P", "2i", 0.0318, 0.609, 0.221], ["P", "2i", 0.4858, 0.1386, 0.2512], ["O", "2i", 0.0664, 0.6517, 0.3787], ["O", "2i", 0.142, 0.2797, 0.7936], ["O", "2i", 0.2231, 0.6084, 0.0476], ["O", "2i", 0.3102, 0.8783, 0.9002], ["O", "2i", 0.4257, 0.9688, 0.3311], ["O", "2i", 0.4417, 0.5954, 0.318], ["O", "2i", 0.4536, 0.273, 0.3984]], "relaxed_in": "r²SCAN+rVV10", "starting_structure": "a measured one from the Crystallography Open Database"}, "values": {"r²SCAN_gap_without_the_coupling_eV": 5.67, "r²SCAN_gap_with_the_coupling_eV": 5.67, "valence_top_at": "Γ", "conduction_bottom_at": "Γ", "valence_spin_splitting_meV": 0, "valence_spin_splitting_coefficient_α_eV_Å": 0, "conduction_spin_splitting_meV": 0, "conduction_spin_splitting_coefficient_α_eV_Å": 0}, "ground_state": {"method": "r²SCAN+rVV10", "program": "dft", "energy_above_hull_meV_per_atom": 112, "magnetic_order": "none"}, "notes_on_the_results": {"notes": ["Without the coupling, neither edge is a threefold level that lies clear of the other bands, so no split-off energy is given."]}, "run_times": {"this_property": ["r²SCAN single point, 2 runs (50 atoms): 10 s (3×3×3 k-mesh) and 22 s (100 k-points) on 16 vCPUs (AMD EPYC).", "r²SCAN single point with band energies, 2 runs (50 atoms, 3×3×3 k-mesh): 13 s (bands at 30 k-points) and 31 s (bands at 106 k-points) on 16 vCPUs (AMD EPYC).", "r²SCAN+SOC single point with band energies (50 atoms, 3×3×3 k-mesh, with a search for the band edges over many further k-points): 29 s on 16 vCPUs (AMD EPYC).", "Together these used 28 vCPU-minutes."]}}